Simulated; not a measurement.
{"series": "Core levels after a step on α-cristobalite SiO₂(101) with 4.9 single silanols per nm²: YL₃ binds at O–H and loses L as HL", "what_changes": "the ligand L", "about": "These values are gathered from the members' own records, and the series may have further members that aren't given here. A pair of members is compared in the methods that have both. The methods disagree on it if two put it in opposite orders, each by more than any stated margin, and it's otherwise too close to tell if one is within that margin. Signs are counted likewise. A percentage is null where the mean size is within the margin. Agreement between methods doesn't show that they're right.", "quantities": [{"quantity": "Y 3d5/2 binding energy from the clean face's vacuum level, in eV", "methods_and_checks": ["Plane-wave PAW DFT in VASP 6.6.1, as the difference of total energies with and without a core hole, corrected on a surface for the hole's periodic images. Each functional takes the same structure, which r²SCAN+rVV10 in our DFT code relaxed, mostly from a learned potential's proposal. Each element's binding energies are tied to one measured line, so the functionals' agreement on their size shows little, and it's their changes between members that test them. The runs have a frozen core, and on our test molecules r²SCAN's 2p shifts of Al, Si, P and S were on average 6 to 7% larger than all-electron PySCF's, by up to 0.6 eV, and some metals' were off by as large a share or more. A small shift whose initial- and final-state parts nearly cancel can be off by a larger one. A member with unlike atoms of an element gives the sort that its note names. Unless the quantity names an element, that atom can be of another element from one member to the next, as the one that binds comes first. Outside metals each face has its own zero, its vacuum level, so a change of binding energy between faces includes that of their potentials, and spectra wouldn't show it as it stands. Members can differ in their site and coverage, and their own records have the known errors."], "members": [{"member": "Cp", "note": "3d5/2 of Y in C10H10Y, bonded to 10 C, and to 2 O of the surface; its sort is unchecked against measurements", "r²SCAN": 162.35, "HSE06": 162.4, "PBEsol": 162.19}, {"member": "MeCp", "note": "3d5/2 of Y in C12H14Y, bonded to 10 C, and to 2 O of the surface; its sort is unchecked against measurements", "r²SCAN": 162.22, "HSE06": 162.27, "PBEsol": 162.05}], "agreement": {"margin": 0.1, "all methods": {"on_each_member's_sign": {"agree": 2, "disagree": 0}, "on_each_pair's_order": {"agree": 1, "disagree": 0}}, "HSE06 against r²SCAN": {"on_each_member's_sign": {"agree": 2, "disagree": 0}, "on_each_pair's_order": {"agree": 1, "disagree": 0}, "mean_difference": 0.05, "mean_absolute_difference_as_percent_of_the_mean_size": 0.0, "mean_absolute_difference_in_changes_between_members_as_percent_of_their_mean_size": 0.0}, "PBEsol against r²SCAN": {"on_each_member's_sign": {"agree": 2, "disagree": 0}, "on_each_pair's_order": {"agree": 1, "disagree": 0}, "mean_difference": -0.165, "mean_absolute_difference_as_percent_of_the_mean_size": 0.1, "mean_absolute_difference_in_changes_between_members_as_percent_of_their_mean_size": 7.7}}}, {"quantity": "C 1s binding energy from the clean face's vacuum level, in eV", "methods_and_checks": ["Plane-wave PAW DFT in VASP 6.6.1, as the difference of total energies with and without a core hole, corrected on a surface for the hole's periodic images. Each functional takes the same structure, which r²SCAN+rVV10 in our DFT code relaxed, mostly from a learned potential's proposal. Each element's binding energies are tied to one measured line, so the functionals' agreement on their size shows little, and it's their changes between members that test them. The runs have a frozen core, and on our test molecules r²SCAN's 2p shifts of Al, Si, P and S were on average 6 to 7% larger than all-electron PySCF's, by up to 0.6 eV, and some metals' were off by as large a share or more. A small shift whose initial- and final-state parts nearly cancel can be off by a larger one. A member with unlike atoms of an element gives the sort that its note names. Unless the quantity names an element, that atom can be of another element from one member to the next, as the one that binds comes first. Outside metals each face has its own zero, its vacuum level, so a change of binding energy between faces includes that of their potentials, and spectra wouldn't show it as it stands. Members can differ in their site and coverage, and their own records have the known errors."], "members": [{"member": "Cp", "note": "1s of C in C10H10Y, bonded to H, 2 C and Y; its sort is unchecked against measurements", "r²SCAN": 289.33, "HSE06": 289.4, "PBEsol": 289.41}, {"member": "MeCp", "note": "1s of C in C12H14Y, bonded to H, 2 C and Y; its sort is unchecked against measurements", "r²SCAN": 289.16, "HSE06": 289.22, "PBEsol": 289.23}], "agreement": {"margin": 0.1, "all methods": {"on_each_member's_sign": {"agree": 2, "disagree": 0}, "on_each_pair's_order": {"agree": 1, "disagree": 0}}, "HSE06 against r²SCAN": {"on_each_member's_sign": {"agree": 2, "disagree": 0}, "on_each_pair's_order": {"agree": 1, "disagree": 0}, "mean_difference": 0.065, "mean_absolute_difference_as_percent_of_the_mean_size": 0.0, "mean_absolute_difference_in_changes_between_members_as_percent_of_their_mean_size": 5.9}, "PBEsol against r²SCAN": {"on_each_member's_sign": {"agree": 2, "disagree": 0}, "on_each_pair's_order": {"agree": 1, "disagree": 0}, "mean_difference": 0.075, "mean_absolute_difference_as_percent_of_the_mean_size": 0.0, "mean_absolute_difference_in_changes_between_members_as_percent_of_their_mean_size": 5.9}}}, {"quantity": "shift from the substrate's own line, of a surface atom that the species has changed, in eV", "methods_and_checks": ["Plane-wave PAW DFT in VASP 6.6.1, as the difference of total energies with and without a core hole, corrected on a surface for the hole's periodic images. Each functional takes the same structure, which r²SCAN+rVV10 in our DFT code relaxed, mostly from a learned potential's proposal. Each element's binding energies are tied to one measured line, so the functionals' agreement on their size shows little, and it's their changes between members that test them. The runs have a frozen core, and on our test molecules r²SCAN's 2p shifts of Al, Si, P and S were on average 6 to 7% larger than all-electron PySCF's, by up to 0.6 eV, and some metals' were off by as large a share or more. A small shift whose initial- and final-state parts nearly cancel can be off by a larger one. A member with unlike atoms of an element gives the sort that its note names. Unless the quantity names an element, that atom can be of another element from one member to the next, as the one that binds comes first. Outside metals each face has its own zero, its vacuum level, so a change of binding energy between faces includes that of their potentials, and spectra wouldn't show it as it stands. Members can differ in their site and coverage, and their own records have the known errors."], "members": [{"member": "Cp", "note": "1s of surface O bonded to Si, and to Y of the species; its sort is unchecked against measurements", "r²SCAN": -2.15, "HSE06": -2.19, "PBEsol": -2.05}, {"member": "MeCp", "note": "1s of surface O bonded to Si, and to Y of the species; its sort is unchecked against measurements", "r²SCAN": -2.21, "HSE06": -2.25, "PBEsol": -2.11}], "agreement": {"margin": 0.1, "all methods": {"on_each_member's_sign": {"agree": 2, "disagree": 0}, "on_each_pair's_order": {"agree": 0, "disagree": 0, "too_close_to_tell": 1}}, "HSE06 against r²SCAN": {"on_each_member's_sign": {"agree": 2, "disagree": 0}, "on_each_pair's_order": {"agree": 0, "disagree": 0, "too_close_to_tell": 1}, "mean_difference": -0.04, "mean_absolute_difference_as_percent_of_the_mean_size": 1.8, "mean_absolute_difference_in_changes_between_members_as_percent_of_their_mean_size": null}, "PBEsol against r²SCAN": {"on_each_member's_sign": {"agree": 2, "disagree": 0}, "on_each_pair's_order": {"agree": 0, "disagree": 0, "too_close_to_tell": 1}, "mean_difference": 0.1, "mean_absolute_difference_as_percent_of_the_mean_size": 4.6, "mean_absolute_difference_in_changes_between_members_as_percent_of_their_mean_size": null}}}]}